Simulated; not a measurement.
{"formula": "K4IrO5", "space_group": "I4", "property": "orbital make-up of the electronic states", "method": {"name": "r²SCAN, with Löwdin's projections of the states", "program": "our DFT code", "known_error": "In our tests on 61 crystals, our DFT code and VASP agreed within 0.05 eV on a centre and 1 point on a share nine times in ten, but another choice of orbitals often changes a share by 10 to 60% of itself, and typically moves a centre by 0.1 eV, or by 0.3 for an early metal's d and 0.7 for a metal's p."}, "notes": ["Our DFT code projects the states on free atoms' orbitals, made orthogonal by Löwdin's method, and our own script averages over energy, so counts and shares are approximate.", "A shell's centre is the mean energy of the middle 80% of its filled states, over all its element's atoms, and its marks are the means around their 10% and 90% points. Its count includes its share of the bonds, so a formally empty shell has one too.", "What a shell has below the lowest energy that is counted, as in the 2s bands of N, O and F, is left out, so its count can be short.", "Energies are from the valence-band top, and states are counted down to −12 eV, or −17 for K 3p. A shell may have gaps between its marks, so its centre is a mean and needn't be a level. Weight in a distant band can pull a mark far out, and the centre too.", "The shares of the highest filled and the lowest empty state are means over any states that are degenerate with them. Those within 0.3 eV can differ, since a flatter band nearby can outweigh that state.", "The rest of the states lies in shells that aren't named, such as most elements' outer s, or in no orbital, as between the atoms. Most metals' empty p shells aren't projected on, so their neighbours' counts and shares take in part of that weight.", "These states are calculated without spin–orbit coupling, which would split Ir 5d.", "The remaining notes are on the crystal's structure and ground state.", "With spin–orbit coupling a gap in r²SCAN is usually too narrow, so it needn't be nearer the real one than the gap without.", "The magnetic orders were compared without spin–orbit coupling, which is strong on Ir, and can change which is lowest.", "r²SCAN can choose the wrong magnetic order, or give one to a crystal that really has none."], "caution": "The crystal's structure or ground state is in some doubt; see the notes after the results.", "values": {"filled_shells": {"K 3p": {"electrons_per_atom": 5.9, "centre_eV": -13.08, "lower_mark_eV": -13.4, "upper_mark_eV": -12.9}, "Ir 5d": {"electrons_per_atom": 6.1, "centre_eV": -4.95, "lower_mark_eV": -6.1, "upper_mark_eV": -0.1}, "O 2p": {"electrons_per_atom": 5.0, "centre_eV": -2.64, "lower_mark_eV": -5.6, "upper_mark_eV": -0.7}}, "shares_within_0.3_eV_of_the_valence_band_top_percent": {"O 2p": 60, "Ir 5d": 35, "the rest": 5}, "shares_within_0.3_eV_of_the_conduction_band_bottom_percent": {"O 2p": 48, "Ir 5d": 45, "the rest": 7}, "shares_of_the_highest_filled_state_percent": {"O 2p": 61, "Ir 5d": 35, "the rest": 4}, "shares_of_the_lowest_empty_state_percent": {"O 2p": 41, "Ir 5d": 39, "the rest": 20}}, "structure": {"cell": {"a": 8.039, "c": 5.383}, "sites": [["K", "8c", 0.098, 0.2991, 0], ["Ir", "2a", 0, 0, 0.456], ["O", "2a", 0, 0, 0.1128], ["O", "8c", 0.0735, 0.225, 0.506]], "relaxed_in": "r²SCAN", "starting_structure": "a calculated one from the Alexandria database"}, "ground_state": {"method": "r²SCAN", "program": "our DFT code", "energy_above_hull_meV_per_atom": 22, "magnetic_order": "antiferromagnetic"}, "notes_on_the_results": {"notes": ["The highest energy at which K 3p holds most of the states is −12.80 eV, and the next band begins 6.50 eV above that.", "The remaining notes are on the crystal's structure and ground state.", "Without a U, the gap in r²SCAN of a compound with moments on an open d shell can be several times too narrow."]}, "run_times": {"this_property": ["Our DFT code, r²SCAN single point with density of states (20 atoms, 45 k-points, 539-point k-mesh for the density of states, spin-polarised): 69 s on 16 vCPUs (Intel Xeon)."]}}